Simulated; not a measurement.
{"formula": "La2P3", "space_group": "R-3m", "property": "electric field gradients and quadrupole couplings", "method": {"name": "r²SCAN", "program": "dft", "known_error": "In our tests on 74 crystals, 83 quadrupole couplings of various elements lay typically 10% from the measured ones, and within 25% four times in five, though small ones can be far off."}, "notes": ["The gradients are for atoms at rest. Vzz is the tensor's principal value of largest size. A coupling is the size of eQVzz/h, for the isotope's tabulated quadrupole moment Q (Stone, IAEA, INDC(NDS)-0833, 2021). A site's number counts its element's sites in the structure's order."], "caution": "Some of these results are doubtful; see the notes after them.", "values": {"sites": {"La": {"Vzz_1e21_V_per_m2": -2.58, "asymmetry": 0.0, "Vzz_axis": "along c", "isotope": "139La", "quadrupole_coupling_size_MHz": 12.8, "highest_NQR_line_MHz": 2.75}, "P1": {"Vzz_1e21_V_per_m2": 0.36, "asymmetry": 0.0}, "P2": {"Vzz_1e21_V_per_m2": -9.67, "asymmetry": 0.0}}}, "structure": {"cell": {"a": 4.228, "c": 22.83}, "sites": [["La", "6c", 0, 0, 0.4112], ["P", "3a", 0, 0, 0], ["P", "6c", 0, 0, 0.1692]], "relaxed_in": "r²SCAN", "starting_structure": "a calculated one from the Alexandria database"}, "ground_state": {"method": "r²SCAN", "program": "dft", "energy_above_hull_meV_per_atom": 143, "magnetic_order": "none"}, "notes_on_the_results": {"notes": ["At P1 and P2, a coarser mesh of k-points may change the gradient by up to a quarter, or by 0.04 × 10²¹ V/m² where it is small."]}, "run_times": {"this_property": ["r²SCAN single point with electric field gradients (5 atoms, 4,000 k-points): 13 s on 16 vCPUs (Intel Xeon).", "r²SCAN single point with electric field gradients (5 atoms, 1,728 k-points): 27 s on 4 vCPUs (Intel Xeon).", "Together these used 5.3 vCPU-minutes."]}}